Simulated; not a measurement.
{"formula": "FePd8Au3", "space_group": "P-1", "property": "plasma frequency and Fermi velocity", "method": {"name": "r²SCAN", "program": "The DFT code and BoltzTraP2 26.3.1", "known_error": "In our tests on 28 metals, its plasma frequencies missed the measured ones by 13% in the median and were mostly too high, most of all in the magnets Fe and FeSn, at 1.7 and 2.6 times the measured."}, "notes": ["BoltzTraP2 interpolated the bands from 13720 irreducible k-points. The sums over the Fermi surface are at 300 K, without spin–orbit coupling. The plasma frequency is Drude's, unscreened. All electrons are taken to have one mean free path λ, which isn't calculated. Correlations that make electrons heavier are left out.", "These are the figures of the magnetic order that is given, and can change much with that order.", "The remaining notes are on the crystal's structure and ground state.", "r²SCAN puts the magnetic metals Cr, Fe and Co too low in energy beside many of their compounds, so one that has been made can seem unstable, most of all where that element is among its competing phases.", "r²SCAN can give a metal moments that are too large, or that the real one lacks, and can choose the wrong order."], "values": {"plasma_frequency_eV": 5.04, "rms_fermi_velocity_1e5_m_per_s": 5.26, "resistivity_times_mean_free_path_1e-16_ohm_m2": 12.7, "lowest_plasma_frequency_eV": 4.88, "highest_plasma_frequency_eV": 5.24, "resistivity_times_mean_free_path_along_best_axis_1e-16_ohm_m2": 12.2, "resistivity_times_mean_free_path_along_worst_axis_1e-16_ohm_m2": 13.3, "spin_polarisation_of_current_percent": 39}, "structure": {"cell": {"a": 4.824, "b": 4.837, "c": 8.362, "alpha": 90, "beta": 106.43, "gamma": 99}, "sites": [["Fe", "1a", 0, 0, 0], ["Pd", "2i", 0.0043, 0.0012, 0.6754], ["Pd", "2i", 0.0042, 0.4962, 0.8397], ["Pd", "2i", 0.4958, 0.7556, 0.0808], ["Pd", "2i", 0.4993, 0.7529, 0.4155], ["Au", "1g", 0, 0.5, 0.5], ["Au", "2i", 0.4909, 0.2503, 0.2457]], "relaxed_in": "r²SCAN", "starting_structure": "a calculated one from the Alexandria database"}, "ground_state": {"method": "r²SCAN", "program": "dft", "energy_above_hull_meV_per_atom": 21, "magnetic_order": "ferromagnetic"}, "notes_on_the_results": {"notes": ["The plasma frequency is 5.24 eV at 4° from [10−1], 4.99 at 29° from [101] and 4.88 at 4° from the normal to the ac plane, with a root mean square of 5.04.", "The resistivity times λ is 12.2 × 10⁻¹⁶ Ω m² at 13° from c, 12.5 at 22° from the normal to the bc plane and 13.3 at 18° from b, with a harmonic mean of 12.7.", "The mean plasma frequency is 4.21 eV for the majority spin and 2.77 eV for the minority spin, which add in squares. In these sums the two spins have 0.14 and 0.40 states per eV and atom, with root-mean-square velocities of 8.67 and 3.36 × 10⁵ m/s. With one relaxation time, the current's spin polarisation is 39%, in favour of the majority spin."]}, "run_times": {"this_property": ["r²SCAN single point with band energies, 67 runs (12 atoms, 560 k-points, spin-polarised): from 50 s (bands at 334 k-points) to 4.3 min (bands at 335 k-points) on 16 vCPUs, summing to 1.7 h.", "BoltzTraP2, band interpolation and Boltzmann transport, 3 runs (12 atoms): from 16 s (23 bands, 212 irreducible k-points) to 37 s (23 bands, 1,684 irreducible k-points) on 4 vCPUs (AMD EPYC), summing to 72 s.", "BoltzTraP2, band interpolation and Boltzmann transport, 2 runs (12 atoms, 23 bands): 73 s (4,537 irreducible k-points) and 9.0 min (13,720 irreducible k-points) on 32 vCPUs (Intel Xeon).", "Together these used 33 vCPU-hours."]}}